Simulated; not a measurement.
{"formula": "BaPbO3", "space_group": "Imma", "property": "phonon spectrum", "method": {"name": "harmonic phonons by finite displacements in r²SCAN", "program": "Our DFT code for the forces and phonopy 4.13 for the dynamical matrices, with our own scripts for the force constants, their interpolation and the sums", "known_error": "In our tests of r²SCAN, 11 of 136 crystals with a measured structure had an imaginary mode, and in 7 crystals whose lowest mode was at 20i to 73i cm⁻¹, VASP's lay within 9 cm⁻¹ of it. Those tests had phonopy's usual interpolation, and not this one, which hasn't been tested against measurement. It's least sure for the softest sound waves, which it can make too stiff or too soft, above all in layers, chains or molecules."}, "notes": ["The force constants are from frozen waves at 5 distinct wavevectors, on a superlattice that is at least 12 Å across. The softest waves were calculated again with more k-points.", "The zone's boundary is listed only where a wave doubles the cell.", "A negative frequency is an imaginary one.", "Wavevectors q are in the reciprocal axes of the conventional cell. After ≡ comes the shortest equivalent one.", "The vibrations are calculated without spin–orbit coupling, which can shift them with such heavy atoms."], "caution": "Some of these results are doubtful; see the notes after them.", "structure": {"cell": {"a": 6.046, "b": 8.536, "c": 6.118}, "sites": [["Ba", "4e", 0, 0.25, 0.4953], ["Pb", "4a", 0, 0, 0], ["O", "4e", 0, 0.25, 0.9352], ["O", "8g", 0.25, 0.0361, 0.25]], "relaxed_in": "r²SCAN", "starting_structure": "a calculated one from the Materials Project"}, "values": {"has_imaginary_modes": true, "most_imaginary_frequency_cm-1": -33, "most_imaginary_at": "q = (0, 0, 1) ≡ (0, 1, 0)", "highest_frequency_cm-1": 626, "optical_frequencies_at_gamma_cm-1": [63, 64, 94, 104, 107, 109, 113, 117, 143, 168, 172, 173, 179, 188, 200, 204, 208, 264, 275, 287, 313, 318, 327, 512, 524, 533, 617], "frequencies_at_zone_boundary_cm-1": {"q = (0, 0, 1) ≡ (0, 1, 0)": [-33, 62, 71, 85, 89, 90, 90, 98, 105, 116, 143, 146, 154, 188, 198, 208, 220, 223, 233, 233, 268, 297, 319, 339, 349, 515, 523, 530, 569, 605], "q = (1/2, 1/2, 0)": [51, 51, 76, 76, 89, 89, 121, 121, 137, 137, 140, 140, 164, 164, 173, 173, 208, 208, 245, 245, 281, 281, 322, 322, 460, 460, 470, 470, 612, 612], "q = (0, 1/2, 1/2)": [54, 54, 64, 74, 85, 85, 98, 119, 123, 140, 140, 144, 146, 146, 167, 177, 211, 212, 240, 240, 257, 270, 348, 356, 448, 452, 465, 466, 614, 615], "q = (1/2, 0, 1/2)": [67, 70, 75, 79, 79, 86, 87, 89, 98, 137, 150, 164, 168, 179, 205, 206, 211, 222, 240, 242, 243, 261, 322, 347, 352, 523, 527, 527, 575, 602]}, "dispersion_cm-1": {"(ζ, 0, 0)": {"ζ = 0": [0, 0, 0, 63, 64, 94, 104, 107, 109, 113, 117, 143, 168, 172, 173, 179, 188, 200, 204, 208, 264, 275, 287, 313, 318, 327, 512, 524, 533, 617], "ζ = 1/2*": [52, 60, 77, 77, 89, 89, 103, 122, 125, 131, 149, 153, 164, 174, 181, 193, 203, 210, 217, 262, 270, 288, 315, 322, 401, 454, 478, 525, 583, 621], "ζ = 1": [-33, 62, 71, 85, 89, 90, 90, 98, 105, 116, 143, 146, 154, 188, 198, 208, 220, 223, 233, 233, 268, 297, 319, 339, 349, 515, 523, 530, 569, 605]}, "(0, ζ, 0)": {"ζ = 0": [0, 0, 0, 63, 64, 94, 104, 107, 109, 113, 117, 143, 168, 172, 173, 179, 188, 200, 204, 208, 264, 275, 287, 313, 318, 327, 512, 524, 533, 617], "ζ = 1/2*": [-17, 51, 70, 79, 80, 90, 100, 108, 110, 114, 129, 139, 148, 184, 184, 191, 206, 207, 216, 264, 267, 280, 314, 322, 325, 425, 515, 533, 546, 624], "ζ = 1": [-33, 62, 71, 85, 89, 90, 90, 98, 105, 116, 143, 146, 154, 188, 198, 208, 220, 223, 233, 233, 268, 297, 319, 339, 349, 515, 523, 530, 569, 605]}, "(0, 0, ζ)": {"ζ = 0": [0, 0, 0, 63, 64, 94, 104, 107, 109, 113, 117, 143, 168, 172, 173, 179, 188, 200, 204, 208, 264, 275, 287, 313, 318, 327, 512, 524, 533, 617], "ζ = 1/2*": [40, 64, 70, 74, 81, 88, 98, 112, 121, 124, 133, 151, 153, 160, 172, 189, 208, 219, 221, 257, 267, 267, 333, 358, 406, 439, 458, 527, 588, 622], "ζ = 1": [-33, 62, 71, 85, 89, 90, 90, 98, 105, 116, 143, 146, 154, 188, 198, 208, 220, 223, 233, 233, 268, 297, 319, 339, 349, 515, 523, 530, 569, 605]}}, "density_of_states": {"bin_width_cm-1": 40, "percent_of_modes": [1, 13, 15, 13, 10, 12, 8, 3, 6, 1, 2, 2, 4, 3, 2, 4], "percent_imaginary": 0.1}, "mean_frequency_cm-1": null, "zero_point_energy_meV_per_atom": null, "vibrational_entropy_J_per_K_mol_atoms": null, "isochoric_heat_capacity_J_per_K_mol_atoms": null}, "ground_state": {"method": "r²SCAN", "program": "our DFT code", "energy_above_hull_meV_per_atom": 0, "magnetic_order": "none"}, "notes_on_the_results": {"notes": ["For the interpolation, each force constant is shared among its pair's periodic images, with weights that fall as the seventh power of their distance, and the shares are then adjusted to meet Born and Huang's conditions of rotational invariance and zero stress. That leaves the modes at the superlattice's own wavevectors as they were calculated.", "With so small a gap the electrons are smeared by 0.15 eV, as a metal's are, which can put some of them across it.", "The band gap in r²SCAN is too small for Born charges, so the LO–TO splitting is left out near Γ, and the top of each band of modes may be too low. So may the highest frequency, and any gap between the bands may be too wide or not be real.", "There are imaginary modes at 1 of the 5 wavevectors that were calculated. The lowest calculated mode is 33i cm⁻¹ at the zone-boundary point q = (0, 0, 1) ≡ (0, 1, 0). It has 53% of its kinetic energy on O and 47% on Ba. O moves furthest. So the crystal would distort at 0 K, unless zero-point motion prevents it. Heat can make such a structure stable, which harmonic phonons can't show.", "The sums over the modes don't count as values, since they need every mode to be real. With every imaginary mode taken as a real one of the same size, the sums over the zone give a mean frequency of 234 cm⁻¹, a zero-point energy of 43.5 meV per atom, and at 298 K an entropy of 29.5 and a heat capacity of 21.8 J/(K·mol of atoms).", "The dispersion's lines are in the reciprocal axes of the conventional cell, and run from Γ up to the wave that doubles the primitive cell. A point with * is interpolated, which is least sure for the lowest branches, and can make a real mode imaginary, or an imaginary one real. Without the LO–TO splitting, its longitudinal modes may be too low at ζ = 0, and any interpolated point is less sure.", "The remaining notes are on the crystal's structure and ground state.", "The crystal's relaxation began in space group C2/m with 10 atoms in the primitive cell, and ended within 0.03 Å of the higher symmetry of space group Imma.", "In r²SCAN, a gap as narrow as this crystal's is often half the real one, or less."]}, "run_times": {"this_property": ["Our DFT code, r²SCAN single point (10 atoms, 384 k-points): 19 s on 4 vCPUs (AMD EPYC).", "Our DFT code, r²SCAN single point, 52 runs: from 11 s (10 atoms, 384 k-points) to 82 s (20 atoms, 192 k-points) on 16 vCPUs, summing to 24 min.", "phonopy, phonon spectrum and thermal properties from given force constants (10 atoms): 2 s on 4 vCPUs (AMD EPYC).", "phonopy, phonon spectrum and thermal properties from given force constants (10 atoms): 3 s on 1 vCPU (Intel Xeon).", "phonopy, phonon density of states from given force constants (10 atoms): 1 s on 1 vCPU (Intel Xeon).", "phonopy, phonon dispersion from given force constants (10 atoms): 1 s on 1 vCPU (Intel Xeon).", "Together these used 6.5 vCPU-hours."]}}